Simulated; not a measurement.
{"formula": "Y4Mg3Ir", "space_group": "P4/mmm", "property": "Mössbauer parameters", "of": {"nucleus": "193Ir"}, "method": {"name": "r²SCAN", "program": "dft", "known_error": "These runs use the DFT code's usual PAW data, as the ground state did."}, "notes": ["The hyperfine field rests on the calculated magnetic order, leaves out its orbital and dipolar parts, which can be as large, and isn't given as a value. It has hardly been tested at this nucleus, and may be several times off.", "Spin–orbit coupling is left out, which can move the gradients at and beside Ir. In our tests it moved some heavy elements' by next to nothing, and Bi's in Bi₂Se₃ by over half.", "The gradients are those of the magnetic state, whose order, uneven filling of the orbitals or slight distortion can give a site a gradient or an asymmetry that the structure's symmetry forbids."], "caution": "The crystal's structure or ground state is in some doubt; see the notes after the results.", "structure": {"cell": {"a": 3.595, "c": 15.799}, "sites": [["Y", "2g", 0, 0, 0.1312], ["Y", "2g", 0, 0, 0.3997], ["Mg", "1c", 0.5, 0.5, 0], ["Mg", "2h", 0.5, 0.5, 0.2618], ["Ir", "1d", 0.5, 0.5, 0.5]], "relaxed_in": "r²SCAN", "starting_structure": "a calculated one from the Alexandria database"}, "values": {"sites": {"Ir": {"isomer_shift_mm_per_s": 1.68, "quadrupole_splitting_mm_per_s": -1.15, "Vzz_1e21_V_per_m2": -7.46, "asymmetry": 0, "Vzz_axis": "along c", "contact_hyperfine_field_T": null}}}, "ground_state": {"method": "r²SCAN", "program": "dft", "energy_above_hull_meV_per_atom": 54, "magnetic_order": "ferromagnetic"}, "notes_on_the_results": {"notes": ["The parameters are for atoms at rest. Velocities are for the γ ray of 73 keV. The splitting has the sign of eQVzz, for the ground level's tabulated quadrupole moment Q of +751 mb (Stone, IAEA, INDC(NDS)-0833, 2021).", "At Ir the calculation gives a contact hyperfine field of +2.6 T, counted as positive along the crystal's net spin moment.", "By Löwdin's projections in the DFT code, Ir's d orbitals hold 8.16 electrons, and dxy + dx²−y² − (dxz + dyz)/2 − dz² is +0.04, with z along the axis of Vzz. These counts move charge from anions to cations, so they compare only between sites with like neighbours, and to about 0.03 electron. A positive imbalance makes Vzz more positive, but uneven p orbitals, which aren't counted, often outweigh it.", "The isomer shift is against Ir metal, from the density at the nucleus by a straight line that is fitted to the measured shifts of 7 sites. So few sites make the known error itself unsure, and five of them are complex ions, which we calculated in salts of our own choice.", "The remaining notes are on the crystal's structure and ground state.", "DFT often gives a metal weak moments that the real one lacks, so this one's may not be real."]}, "run_times": {"this_property": ["r²SCAN single point with electric field gradients (8 atoms, 1,944 k-points, spin-polarised): 3.6 min on 4 vCPUs (Intel Xeon).", "r²SCAN single point with electric field gradients on a coarser k-mesh as a check (8 atoms, 900 k-points, spin-polarised): 66 s on 4 vCPUs (Intel Xeon).", "r²SCAN single point (8 atoms, 484 k-points, spin-polarised): 65 s on 4 vCPUs (AMD EPYC).", "Together these used 23 vCPU-minutes."]}}